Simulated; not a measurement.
{"formula": "BaBiF5", "space_group": "C2/c", "property": "orbital make-up of the electronic states", "method": {"name": "r²SCAN, with Löwdin's projections of the states", "program": "our DFT code", "known_error": "In our tests on 61 crystals, our DFT code and VASP agreed within 0.05 eV on a centre and 1 point on a share nine times in ten, but another choice of orbitals often changes a share by 10 to 60% of itself, and typically moves a centre by 0.1 eV, or by 0.3 for an early metal's d and 0.7 for a metal's p."}, "notes": ["Our DFT code projects the states on free atoms' orbitals, made orthogonal by Löwdin's method, and our own script averages over energy, so counts and shares are approximate.", "A shell's centre is the mean energy of the middle 80% of its filled states, over all its element's atoms, and its marks are the means around their 10% and 90% points. Its count includes its share of the bonds, so a formally empty shell has one too.", "What a shell has below the lowest energy that is counted, as in the 2s bands of N, O and F, is left out, so its count can be short.", "Energies are from the valence-band top, and states are counted down to −12 eV, or −17 for Ba 5p and Bi 6s. A shell may have gaps between its marks, so its centre is a mean and needn't be a level. Weight in a distant band can pull a mark far out, and the centre too.", "The shares of the highest filled and the lowest empty state are means over any states that are degenerate with them. Those within 0.3 eV can differ, since a flatter band nearby can outweigh that state.", "The rest of the states lies in shells that aren't named, such as most elements' outer s, or in no orbital, as between the atoms. Most metals' empty p shells aren't projected on, so their neighbours' counts and shares take in part of that weight.", "The empty d shell of Ba is projected on for the shares, and not for the counts.", "The d shell of Ba is wide enough to take in part of the neighbours' states, so its weight in the filled states can be too high.", "These states are calculated without spin–orbit coupling, which would split Ba 5p and Bi 6p.", "The remaining notes are on the crystal's structure and ground state.", "Without spin–orbit coupling, the gap in r²SCAN of a compound of Pb, Bi or Po can be far wider than the real one, as it is in PbTe and Bi₂Te₃.", "With spin–orbit coupling a gap in r²SCAN is usually too narrow, so it needn't be nearer the real one than the gap without."], "structure": {"cell": {"a": 4.505, "b": 16.508, "c": 5.976, "beta": 92.45}, "sites": [["Ba", "4e", 0, 0.1748, 0.25], ["Bi", "4e", 0, 0.4244, 0.25], ["F", "4e", 0, 0.8761, 0.25], ["F", "8f", 0.0095, 0.3124, 0.003], ["F", "8f", 0.2328, 0.4633, 0.5986]], "relaxed_in": "r²SCAN", "starting_structure": "a calculated one, made by putting other elements into a structure from the Materials Project or the Crystallography Open Database and relaxing it with the learned potential PET-OMat"}, "values": {"filled_shells": {"Ba 5p": {"electrons_per_atom": 5.9, "centre_eV": -9.8, "lower_mark_eV": -9.9, "upper_mark_eV": -8.6}, "Bi 6s": {"electrons_per_atom": 1.9, "centre_eV": -7.19, "lower_mark_eV": -9.3, "upper_mark_eV": -0.5}, "Bi 6p": {"electrons_per_atom": 1.0, "centre_eV": -4.12, "lower_mark_eV": -4.6, "upper_mark_eV": -3.2}, "F 2p": {"electrons_per_atom": 5.7, "centre_eV": -2.65, "lower_mark_eV": -4.3, "upper_mark_eV": -1.6}}, "shares_within_0.3_eV_of_the_valence_band_top_percent": {"F 2p": 70, "Bi 6s": 28, "Ba 5d": 1, "the rest": 1}, "shares_within_0.3_eV_of_the_conduction_band_bottom_percent": {"Bi 6p": 69, "F 2p": 12, "Ba 5d": 6, "the rest": 13}, "shares_of_the_highest_filled_state_percent": {"F 2p": 70, "Bi 6s": 29, "Ba 5d": 1, "the rest": 1}, "shares_of_the_lowest_empty_state_percent": {"Bi 6p": 69, "F 2p": 11, "Ba 5d": 6, "the rest": 14}}, "ground_state": {"method": "r²SCAN", "program": "our DFT code", "energy_above_hull_meV_per_atom": 11, "magnetic_order": "none"}, "notes_on_the_results": {"notes": ["The highest energy at which Ba 5p holds most of the states is −9.65 eV, and the next band begins 0.20 eV above that."]}, "run_times": {"this_property": ["Our DFT code, r²SCAN single point with density of states, 2 runs (14 atoms, 180 k-points, 1,690-point k-mesh for the density of states): 42 to 44 s each on 16 vCPUs (AMD EPYC).", "Of these, the runs added for the analysis of the shells (methods run: r²SCAN) used 11 vCPU-minutes.", "Of these, the runs added for the analysis of the band edges (methods run: r²SCAN) used 12 vCPU-minutes.", "A calculation may also rest on runs that weren't added for it."]}}